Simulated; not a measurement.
{"formula": "InNbB2O6", "space_group": "Pmn2_1", "property": "lattice thermal conductivity", "of": {"temperature_K": 300}, "method": {"name": "harmonic phonons by finite displacements in r²SCAN", "program": "Our DFT code for the forces and phonopy 4.13 for the interpolation, with our own scripts for the force constants and sums", "known_error": "In our tests of r²SCAN, 11 of 136 crystals with a measured structure had an imaginary mode, and in 7 crystals whose lowest mode was at 20i to 73i cm⁻¹, VASP's lay within 9 cm⁻¹ of it."}, "notes": ["Wavevectors q are in the reciprocal axes of the conventional cell.", "The remaining notes are on the crystal's structure and ground state.", "The gap in r²SCAN is typically 20 to 30% too narrow, by our tests."], "values": {"conductivity_W_per_m_K": null}, "structure": {"cell": {"a": 7.544, "b": 3.966, "c": 9.432}, "sites": [["In", "2a", 0, 0.1335, 0], ["Nb", "2a", 0, 0.6795, 0.3902], ["B", "4b", 0.1652, 0.471, 0.6785], ["O", "2a", 0, 0.1303, 0.3936], ["O", "2a", 0, 0.4117, 0.7413], ["O", "4b", 0.1799, 0.6187, 0.5497], ["O", "4b", 0.1912, 0.6289, 0.2532]], "relaxed_in": "r²SCAN", "starting_structure": "a calculated one from the Open Quantum Materials Database"}, "ground_state": {"method": "r²SCAN", "program": "our DFT code", "energy_above_hull_meV_per_atom": 55, "magnetic_order": "none"}, "notes_on_the_results": {"notes": ["No conductivity was calculated, since the Boltzmann equation needs every phonon to be real.", "There are imaginary modes at 4 of the 8 wavevectors that were calculated. The lowest calculated mode is 36i cm⁻¹ at q = (1/2, 1/2, 1/2). It has 77% of its kinetic energy on O and 12% on B. O moves furthest. So the crystal would distort at 0 K, unless zero-point motion prevents it. Heat can make such a structure stable, which harmonic phonons can't show."]}, "run_times": {"this_property": ["Our DFT code, r²SCAN single point (20 atoms, 64 k-points): 21 s on 4 vCPUs (AMD EPYC).", "Our DFT code, r²SCAN single point, 145 runs: from 8 s (20 atoms, 64 k-points) to 28 s (40 atoms, 32 k-points) on 16 vCPUs, summing to 41 min.", "Our DFT code, r²SCAN DFPT permittivity and Born charges with their ground state (20 atoms, 60 k-points, further k-points of its own for the field's response): 27 s on 16 vCPUs (AMD EPYC).", "phonopy, phonon spectrum and thermal properties from given force constants (20 atoms): 4 s on 4 vCPUs (AMD EPYC).", "phonopy, phonon density of states from given force constants (20 atoms): 2 s on 4 vCPUs (AMD EPYC).", "Together these used 11 vCPU-hours."]}}